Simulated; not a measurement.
{"formula": "Ba3InAlSn2", "space_group": "Imm2", "property": "Bader charges", "method": {"name": "r²SCAN, with Bader's analysis of the density", "program": "our DFT code", "known_error": "In our tests on over 100 crystals, our DFT code's and VASP's mean charges of an element differed by 0.01 e in the median, and by about 0.3 e at most, in perchlorates, where our DFT code's match a calculation with all the electrons."}, "notes": ["Sites are numbered by element in the order of the structure's list, and are given only where an element's atoms differ by 0.05 e or more.", "A Bader charge is not an oxidation state: in a salt it's usually smaller, and in an alloy it also counts how the atoms share the space.", "Our own script averages the atoms' charges, and gives any maximum of the density on a bond between two like atoms of a non-metal or metalloid to those atoms.", "Electrons between the atoms, as in an electride, count as an atom's unless the density has a maximum there.", "The values leave out spin–orbit coupling."], "structure": {"cell": {"a": 4.683, "b": 5.29, "c": 21.038}, "sites": [["Ba", "2a", 0, 0, 0], ["Ba", "2a", 0, 0, 0.3649], ["Ba", "2b", 0, 0.5, 0.6811], ["In", "2b", 0, 0.5, 0.2425], ["Al", "2b", 0, 0.5, 0.1167], ["Sn", "2a", 0, 0, 0.5454], ["Sn", "2a", 0, 0, 0.823]], "relaxed_in": "r²SCAN", "starting_structure": "a calculated one from the Open Quantum Materials Database"}, "values": {"mean_charges_e": {"Ba": 1.21, "In": -0.88, "Al": 0.38, "Sn": -1.56}, "charges_of_unlike_sites_e": {"Sn1": -1.83, "Sn2": -1.3}, "mean_basin_volumes_Å3": {"Ba": 32.7, "In": 37.2, "Al": 23.9, "Sn": 50.6}}, "ground_state": {"method": "r²SCAN", "program": "our DFT code", "energy_above_hull_meV_per_atom": 9, "magnetic_order": "none"}, "run_times": {"this_property": ["Our DFT code, r²SCAN single point with Bader charges (7 atoms, 392 k-points): 38 s on 4 vCPUs (AMD EPYC)."]}}